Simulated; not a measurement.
{"formula": "Y4ScMg3", "space_group": "P4/mmm", "property": "magnetic ground state among collinear orders", "method": {"name": "r²SCAN", "program": "dft", "known_error": "On metals with no moment on V to Ni or in an f shell in our tests, it told rightly whether a magnet has a net moment or is an antiferromagnet in 4 of 7, gave moments to 7 of 18 that have no magnetic order, and made weak magnets' moments several times too large. Its competing phases and elements may have used any of our builds. Put on one zero, their energies agreed within 0.13 meV per atom in nine of ten, but about one magnetic run in fifty ended in another state."}, "notes": ["The moments are spins alone, and a site's is that within a sphere whose radius is about 0.4 of its atom's shortest bond.", "A label such as Y1 counts that element's sites, in the structure's order."], "caution": "Some of these results are doubtful; see the notes after them.", "structure": {"cell": {"a": 3.75, "c": 16.017}, "sites": [["Y", "2g", 0, 0, 0.13], ["Y", "2g", 0, 0, 0.378], ["Sc", "1c", 0.5, 0.5, 0], ["Mg", "1d", 0.5, 0.5, 0.5], ["Mg", "2h", 0.5, 0.5, 0.255]], "relaxed_in": "r²SCAN", "starting_structure": "a calculated one from the Alexandria database"}, "values": {"magnetic_order": "antiferromagnetic", "kind_of_order_is_decided_in_this_method": true, "net_moment_μB_per_formula_unit": 0.0, "site_moments_μB": {"Y1": [0.28, -0.28], "Y2": [0.15, -0.15]}, "list_of_orders": [{"order": "spins opposed in all of the Y1–Y2 pairs at 3.92 Å", "energy_meV_per_magnetic_atom": -11.3}, {"order": "parallel spins (0.4 μB on Sc)", "energy_meV_per_magnetic_atom": 0}, {"order": "another order (0.1 μB on Y and 0.4 μB on Sc)", "energy_meV_per_magnetic_atom": 1.1}]}, "ground_state": {"method": "r²SCAN", "program": "dft", "energy_above_hull_meV_per_atom": 22}, "notes_on_the_results": {"notes": ["By their coarse meshes of k-points, the list's energies can be several meV off.", "Spins are parallel out to 3.75 Å, and opposed in all of the Y2–Y2 pairs at 3.91 Å and in all of the Y1–Y2 pairs at 3.97 Å. The spins form alternating (001) layers, 3.9 to 4.2 Å apart. DFT often gives a metal weak moments that the real one lacks, so this one's may not be real.", "This is the lowest state found from 14 collinear starts. The list's distances and energies, per Y, are from rougher runs with fewer k-points, on the structure relaxed from parallel spins. The order that ends lowest has all of Y2–Y2 at 3.83 Å and all of Y1–Y2 at 3.92 Å opposed. With the two compared states relaxed and with the full k-points, this state lies 12.2 meV per Y below parallel spins. The list leaves out further states, from +1.9 up."]}}